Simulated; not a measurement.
{"formula": "Na3SbS4", "space_group": "P-42_1c", "property": "Raman spectrum", "method": {"name": "harmonic modes at Γ, from force constants, Born charges and Raman tensors by perturbation theory in r²SCAN, with Placzek's formula for a powder's areas at 532 nm and 300 K, off resonance", "program": "The DFT code, with our own scripts for the modes, their symmetries and their areas", "known_error": "In our tests on 40 insulators, half of 110 measured Raman lines were met within 1.4%, and nine in ten within 7%; the line of largest area was the one that is measured strongest in 8 of 10 crystals (whose spectra we took from memory), and no efficiency was set against a measured one."}, "notes": ["Strongest means of largest area. Widths aren't calculated, and a narrow line may stand taller.", "Only a few kinds of bond are examined in naming a mode's motion, so it may also stretch others.", "Stability away from Γ wasn't calculated.", "The values leave out spin–orbit coupling.", "The remaining notes are on the crystal's structure and ground state.", "The gap in r²SCAN is typically 20 to 30% too narrow, by our tests."], "caution": "Some of these results are doubtful; see the notes after them.", "structure": {"cell": {"a": 7.133, "c": 7.34}, "sites": [["Na", "2a", 0, 0, 0], ["Na", "4d", 0, 0.5, 0.0783], ["Sb", "2b", 0, 0, 0.5], ["S", "8e", 0.1702, 0.2104, 0.3191]], "relaxed_in": "r²SCAN", "starting_structure": "a measured one from the Crystallography Open Database"}, "values": {"lines_allowed_by_symmetry": 28, "strongest_line_cm-1": 363, "strongest_line_percent_of_area": 58, "strongest_line_efficiency_1e-9_per_cm_per_sr": 2100, "total_efficiency_1e-9_per_cm_per_sr": 3700, "lines": [{"frequency_cm-1": 27, "symmetry": "E", "area_percent_of_strongest": null, "kinetic_energy_and_motion": "Na 58%, S 38%"}, {"frequency_cm-1": 58, "symmetry": "E", "area_percent_of_strongest": 2, "kinetic_energy_and_motion": "Na 84%"}, {"frequency_cm-1": 72, "symmetry": "A1", "area_percent_of_strongest": 6, "kinetic_energy_and_motion": "Na 90%"}, {"frequency_cm-1": 74, "symmetry": "B2", "area_percent_of_strongest": "<1", "kinetic_energy_and_motion": "Na 84%"}, {"frequency_cm-1": 77, "symmetry": "E", "area_percent_of_strongest": "<1", "kinetic_energy_and_motion": "Sb 47%, S 38%; shifts SbS₄ groups"}, {"frequency_cm-1": 77, "symmetry": "B1", "area_percent_of_strongest": "<1", "kinetic_energy_and_motion": "Sb 57%, S 26%, Na 18%; shifts SbS₄ groups"}, {"frequency_cm-1": 93, "symmetry": "E", "area_percent_of_strongest": "<1", "kinetic_energy_and_motion": "S 56%, Na 42%; turns SbS₄ groups"}, {"frequency_cm-1": 113, "symmetry": "E", "area_percent_of_strongest": "<1", "kinetic_energy_and_motion": "S 81%; turns SbS₄ groups"}, {"frequency_cm-1": 116, "symmetry": "A1", "area_percent_of_strongest": "<1", "kinetic_energy_and_motion": "S 92%; turns SbS₄ groups"}, {"frequency_cm-1": 129, "symmetry": "E", "area_percent_of_strongest": 1, "kinetic_energy_and_motion": "Na 84%"}, {"frequency_cm-1": 134, "symmetry": "B1", "area_percent_of_strongest": "<1", "kinetic_energy_and_motion": "Na 89%"}, {"frequency_cm-1": 137, "symmetry": "B2", "area_percent_of_strongest": 1, "kinetic_energy_and_motion": "Na 89%"}, {"frequency_cm-1": 141, "symmetry": "E", "area_percent_of_strongest": 2, "kinetic_energy_and_motion": "Na 91%"}, {"frequency_cm-1": 142, "symmetry": "B1", "area_percent_of_strongest": "<1", "kinetic_energy_and_motion": "Na 65%, S 35%"}, {"frequency_cm-1": 154, "symmetry": "A1", "area_percent_of_strongest": 3, "kinetic_energy_and_motion": "S 99%; bends SbS₄ groups"}, {"frequency_cm-1": 159, "symmetry": "E", "area_percent_of_strongest": 8, "kinetic_energy_and_motion": "Na 49%, S 29%, Sb 22%"}, {"frequency_cm-1": 162, "symmetry": "B2", "area_percent_of_strongest": 8, "kinetic_energy_and_motion": "S 76%, Sb 24%; bends SbS₄ groups"}, {"frequency_cm-1": 176, "symmetry": "B1", "area_percent_of_strongest": 2, "kinetic_energy_and_motion": "S 89%; bends SbS₄ groups"}, {"frequency_cm-1": 177, "symmetry": "E", "area_percent_of_strongest": 1, "kinetic_energy_and_motion": "Na 85%"}, {"frequency_cm-1": 191, "symmetry": "B1", "area_percent_of_strongest": "<1", "kinetic_energy_and_motion": "S 74%, Na 19%; bends SbS₄ groups"}, {"frequency_cm-1": 196, "symmetry": "B2", "area_percent_of_strongest": 4, "kinetic_energy_and_motion": "S 94%; bends SbS₄ groups"}, {"frequency_cm-1": 196, "symmetry": "E", "area_percent_of_strongest": 8, "kinetic_energy_and_motion": "S 59%, Na 35%"}, {"frequency_cm-1": 212, "symmetry": "E", "area_percent_of_strongest": 1, "kinetic_energy_and_motion": "S 70%, Na 25%; bends SbS₄ groups"}, {"frequency_cm-1": 363, "symmetry": "A1", "area_percent_of_strongest": 100, "kinetic_energy_and_motion": "S 100%; stretches Sb–S symmetrically"}, {"frequency_cm-1": 379, "symmetry": "B2", "area_percent_of_strongest": 8, "kinetic_energy_and_motion": "S 78%, Sb 22%; stretches Sb–S antisymmetrically"}, {"frequency_cm-1": 380, "symmetry": "E", "area_percent_of_strongest": 15, "kinetic_energy_and_motion": "S 78%, Sb 22%; stretches Sb–S antisymmetrically"}, {"frequency_cm-1": 391, "symmetry": "B1", "area_percent_of_strongest": "<1", "kinetic_energy_and_motion": "S 73%, Sb 25%; stretches Sb–S antisymmetrically"}, {"frequency_cm-1": 392, "symmetry": "E", "area_percent_of_strongest": "<1", "kinetic_energy_and_motion": "S 72%, Sb 26%; stretches Sb–S antisymmetrically"}], "optical_modes_by_where_symmetry_allows_them": {"Raman": "4A1 + 6B1", "Raman and infrared": "5B2 + 13E", "neither Raman nor infrared": "4A2"}, "mean_electronic_permittivity": 4.28}, "ground_state": {"method": "r²SCAN", "program": "dft", "energy_above_hull_meV_per_atom": 0, "magnetic_order": "none"}, "notes_on_the_results": {"notes": ["Its lines under 50 cm⁻¹ aren't counted among the strongest, in the shares or in the efficiencies. They lie close to the laser's own line, and their areas go nearly as the inverse square of an unsure frequency. As calculated, and in percent of the strongest line above 50 cm⁻¹, the area is 14 at 27 cm⁻¹.", "In the vibration at 363 cm⁻¹, with the largest move of an atom taken as 0.1 Å, the first-order changes of length include +0.10 Å for Sb–S (2.34 Å long) and −0.06 to +0.02 Å for Na–S (2.89 to 3.40 Å long, and changing most at 2.98).", "For the three strongest lines above 50 cm⁻¹, the sites with at least 15% of the kinetic energy are: S (100%) in the A1 line at 363 cm⁻¹; S (78%) and Sb (22%) in the E line at 380 cm⁻¹; Na2 (47%), S (29%) and Sb (22%) in the E line at 159 cm⁻¹. An element's sites are numbered in the structure's order.", "With a least direct gap of only 2.43 eV in r²SCAN, the Raman strengths are rough, and in our test a gap of 1.2 eV gave ZnO the wrong strongest line. They grow fast as a gap narrows, so any error in the gap shows in them, and a laser of 2.33 eV that is near the real gap, or above it, gives other strengths, by resonance.", "Polar modes are given at their transverse frequencies, with only the Raman area that is scattered within about 15 cm⁻¹ of those. Their longitudinal and oblique waves scatter at other frequencies, up to 402 cm⁻¹, and are left out of the lines, the total and the shares."]}, "run_times": {"this_property": ["r²SCAN DFPT Γ-point phonons, permittivity and Born charges with their ground state (16 atoms, 48 k-points, further k-points of its own for the field's response): 31 s on 16 vCPUs (AMD EPYC).", "r²SCAN DFPT Raman tensors and χ⁽²⁾ with their ground state (16 atoms, 48 k-points, further k-points of its own for the field's response): 89 s on 16 vCPUs (Intel Xeon).", "Together these used 32 vCPU-minutes."]}}